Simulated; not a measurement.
{"formula": "GdPd2Si2", "space_group": "I4/mmm", "property": "phonon spectrum", "method": {"name": "harmonic phonons by finite displacements in r²SCAN", "program": "The DFT code for the forces and phonopy 4.13 for the interpolation, with our own scripts for the force constants and sums", "known_error": "In our tests on crystals that r²SCAN makes magnetic metals, the highest optical frequency at Γ, without any longitudinal shift, was typically 4% from the measured one and at worst 19% (12 crystals), but it gave a stable ferromagnet (hcp Co) a large imaginary mode in two programs."}, "notes": ["The force constants are from frozen waves at 14 distinct wavevectors, on a superlattice that is at least 11 Å across.", "Its magnetic state has less symmetry than its space group, as has any distortion that comes with it, which can split modes, and where it makes two kinds of one named point, the softer is listed.", "The electrons are smeared by 0.15 eV, which weakens any anomaly that comes from the Fermi surface.", "The sums over the modes are given whether or not the crystal survives to each temperature, and leave out anharmonicity, thermal expansion, the electrons' part and the spins' part.", "The k-points can move a metal's low modes far: in our tests a denser mesh raised one by half in one metal, and made a large imaginary one real in another.", "An instability that the Fermi surface causes between the calculated wavevectors could be missed, as could a weak one to a uniform strain.", "The Debye temperature is that of a Debye spectrum with the same mean frequency, and can lie far from the usual one, which rests on the sound waves.", "The dispersion's lines are in the reciprocal axes of the conventional cell, and run from Γ up to the wave that doubles the primitive cell. A point with * is interpolated, which is least sure for the lowest branches, and can make a real mode imaginary. The moments make some equivalent directions unlike. Each line is only one of those, and its indices don't say which.", "Wavevectors q are in the reciprocal axes of the conventional cell.", "The remaining notes are on the crystal's structure and ground state.", "r²SCAN can choose the wrong magnetic order in a metal."], "caution": "The crystal's structure or ground state is in some doubt; see the notes after the results.", "structure": {"cell": {"a": 4.16, "c": 9.922}, "sites": [["Gd", "2a", 0, 0, 0], ["Pd", "4d", 0, 0.5, 0.25], ["Si", "4e", 0, 0, 0.3822]], "relaxed_in": "r²SCAN", "starting_structure": "a calculated one from the Materials Project"}, "values": {"has_imaginary_modes": false, "highest_frequency_cm-1": 436, "optical_frequencies_at_gamma_cm-1": [109, 112, 112, 131, 131, 133, 267, 285, 285, 299, 299, 427], "frequencies_at_zone_boundary_cm-1": {"q = (0, 0, 1)": [82, 82, 86, 86, 101, 123, 132, 132, 136, 271, 286, 286, 295, 295, 436], "q = (1/2, 1/2, 0)": [86, 91, 97, 109, 110, 119, 119, 141, 172, 258, 289, 290, 304, 308, 393], "q = (1/2, 0, 1/2)": [92, 94, 95, 95, 97, 104, 126, 128, 135, 256, 284, 292, 296, 297, 415]}, "dispersion_cm-1": {"(ζ, 0, 0)": {"ζ = 0": [0, 0, 0, 109, 112, 112, 131, 131, 133, 267, 285, 285, 299, 299, 427], "ζ = 1/4*": [50, 57, 87, 101, 110, 119, 120, 123, 133, 260, 284, 287, 298, 304, 422], "ζ = 1/2": [90, 90, 94, 97, 98, 105, 122, 133, 138, 254, 284, 293, 295, 305, 411], "ζ = 3/4*": [80, 81, 89, 95, 107, 119, 125, 126, 139, 263, 287, 291, 293, 298, 423], "ζ = 1": [82, 82, 86, 86, 101, 123, 132, 132, 136, 271, 286, 286, 295, 295, 436]}, "(ζ, ζ, 0)": {"ζ = 0": [0, 0, 0, 109, 112, 112, 131, 131, 133, 267, 285, 285, 299, 299, 427], "ζ = 1/8*": [40, 42, 62, 104, 110, 117, 122, 129, 136, 263, 285, 286, 299, 301, 424], "ζ = 1/4": [73, 77, 97, 103, 108, 116, 120, 122, 143, 256, 287, 290, 298, 306, 415], "ζ = 3/8*": [90, 97, 97, 101, 104, 112, 122, 144, 157, 255, 289, 294, 299, 308, 401], "ζ = 1/2": [86, 91, 97, 109, 110, 119, 119, 141, 172, 258, 289, 290, 304, 308, 393]}, "(0, 0, ζ)": {"ζ = 0": [0, 0, 0, 109, 112, 112, 131, 131, 133, 267, 285, 285, 299, 299, 427], "ζ = 1/4*": [25, 25, 43, 110, 110, 110, 131, 131, 132, 268, 285, 285, 299, 299, 427], "ζ = 1/2": [48, 48, 79, 104, 104, 114, 129, 131, 132, 270, 285, 285, 298, 298, 429], "ζ = 3/4*": [68, 68, 96, 96, 98, 120, 132, 132, 132, 271, 285, 285, 296, 296, 434], "ζ = 1": [82, 82, 86, 86, 101, 123, 132, 132, 136, 271, 286, 286, 295, 295, 436]}}, "density_of_states": {"bin_width_cm-1": 25, "percent_of_modes": [0, 1, 4, 17, 25, 11, 2, 0, 0, 0, 7, 20, 7, 0, 0, 0, 6, 1]}, "mean_frequency_cm-1": 188, "mean_frequency_by_element_cm-1": {"Gd": 100, "Pd": 126, "Si": 294}, "debye_temperature_of_the_mean_frequency_K": 360, "widest_gap_cm-1": 84, "branch_groups": [{"branches": 9, "range_cm-1": [0, 173], "kinetic_energy_percent": {"Pd": 61, "Gd": 33}}, {"branches": 1, "range_cm-1": [254, 271], "kinetic_energy_percent": {"Si": 83, "Pd": 17}}, {"branches": 4, "range_cm-1": [283, 309], "kinetic_energy_percent": {"Si": 92}}, {"branches": 1, "range_cm-1": [393, 436], "kinetic_energy_percent": {"Si": 99}}], "zero_point_energy_meV_per_atom": 34.9, "vibrational_free_energy_meV_per_atom": {"50 K": 34, "100 K": 31, "200 K": 12, "298 K": -16, "600 K": -146, "1000 K": -378}, "vibrational_entropy_J_per_K_mol_atoms": {"50 K": 3.4, "100 K": 11.0, "200 K": 23.6, "298 K": 32.4, "600 K": 49.0, "1000 K": 61.6}, "isochoric_heat_capacity_J_per_K_mol_atoms": {"50 K": 7.4, "100 K": 14.8, "200 K": 20.9, "298 K": 22.9, "600 K": 24.4, "1000 K": 24.7}, "isochoric_specific_heat_at_298_K_J_per_g_K": 0.269, "mean_on_site_force_constant_N_per_m": {"Gd": 98, "Pd": 116, "Si": 152}, "rms_displacement_along_one_axis_at_298_K_Å": {"Gd": 0.076, "Pd": 0.08, "Si": 0.077}, "rms_displacement_along_one_axis_at_0_K_Å": {"Gd": 0.034, "Pd": 0.038, "Si": 0.048}, "rms_displacement_by_axis_at_298_K_Å": {"Gd": {"c": 0.076, "perpendicular to c": 0.076}, "Pd": {"c": 0.081, "perpendicular to c": 0.079}, "Si": {"c": 0.075, "perpendicular to c": 0.078}}}, "ground_state": {"method": "r²SCAN", "program": "dft", "energy_above_hull_meV_per_atom": 0, "magnetic_order": "antiferromagnetic"}, "notes_on_the_results": {"notes": ["The zone's boundary is listed only where a wave doubles the cell. The softest mode there has 89% of its kinetic energy on Pd and 11% on Si, and moves the atoms mostly perpendicular to c. Pd moves furthest.", "The forces are those of its calculated antiferromagnetic order at 0 K.", "The remaining notes are on the crystal's structure and ground state.", "Learned potentials relaxed some other structures of this formula and put them higher, and DFT didn't calculate them, so one may still be lower."]}, "run_times": {"this_property": ["r²SCAN single point, 99 runs (spin-polarised): from 24 s (10 atoms, 576 k-points) to 9.3 min (40 atoms, 144 k-points) on 16 vCPUs, summing to 5.7 h.", "phonopy, phonon spectrum and thermal properties from given force constants (5 atoms): 2 s on 4 vCPUs (AMD EPYC).", "phonopy, phonon density of states from given force constants (5 atoms): 2 s on 4 vCPUs (AMD EPYC).", "phonopy, phonon dispersion from given force constants (5 atoms): 1 s on 4 vCPUs (AMD EPYC).", "Together these used 91 vCPU-hours."]}}